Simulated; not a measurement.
{"film": "ZrAl3", "face": "D0₂₃-ZrAl₃(110)", "precursor": "ZrCp2Cl2", "co_reactants": ["AlH3(N(CH3)3)"], "abbreviations": {"CpH": "cyclopentadiene, C5H6", "Cp": "cyclopentadienyl, C5H5"}, "about": "A calculated cycle of thermal atomic layer deposition (ALD), in growth on one face of the film itself, so it says nothing of nucleation on another material. Its values are calculated, and use a measurement only where they say so. The precursor and the process may never have been tried, and volatility wasn't calculated. * marks an adsorbed species, (g) a gas and (s) a solid. Formulas show which atoms are joined, and no multiple bonds.", "caveat": "In rev-vdW-DF2's tests of this slab with Cl, CO and an adatom, a finer k-mesh than the energies' moved an energy of adsorption by up to 0.03 eV (1.9%), a wider cell (where the site was the same) by 0.01 eV (0.7%), and more held layers by 0.05 eV (3.6%), where the percentages are of those energies' mean size. The film is taken to be this form of the crystal, though it may grow in another, or be amorphous.", "series": ["Thermal ALD on D0₂₃-ZrAl₃(110) with AlH3(N(CH3)3), in which the metal's precursor changes", "Thermal ALD on D0₂₃-ZrAl₃(110) from ZrCp2Cl2, in which the co-reactant changes", "Thermal ALD from ZrCp2Cl2 and AlH3(N(CH3)3), in which the film or its face changes"], "conditions": "ZrCp2Cl2 at 10 Pa for 2 s, then AlH3(N(CH3)3) at 100 Pa for 10 s, each followed by 5 s in vacuum.", "method": {"slab": "The slab was cut from the crystal at rev-vdW-DF2's lattice (a = 4.007, c = 17.296 Å), and is 8.6 Å thick, with its lowest 57% of atoms held and Al outermost. In rev-vdW-DF2 it had the lowest surface energy of 26 endings of 5 low-index faces that aren't polar, each in its smallest cell, at chemical potentials midway between those of the film's equilibria with its two neighbouring solids.", "dft": "Plane-wave PAW DFT in our DFT code. Each adsorbed fragment and each step was calculated alone on a slab about 11 to 14 Å wide. Learned potentials proposed poses and paths, and rev-vdW-DF2 gave the structures and the adsorbates' harmonic vibrations. r²SCAN+rVV10, optB88-vdW and RPBE are single points on those. optB88-vdW is close kin to rev-vdW-DF2, so their agreement shows little. RPBE has no dispersion, and can leave a molecule unbound on those structures, which acts as a false barrier to its landing, so its kinetics means little for bulky precursors.", "network": "The steps were listed by rule: the loss of each ligand, the scissions of small fragments, chosen transfers of H and of ligands, and the ways to volatile products. A step outside that list may be faster. A metal complex or silane that any of our cycles doses is taken only in the pose in which it lands, even where a step makes it on the face. Some have a form that is lower by 0.2 to about 2 eV, so such a step can be far too slow. A larger ligand breaks down only by the one or two routes that a rough search with the learned potential PET-MAD found easiest, and takes H in one order. That choice matters: for one Ru precursor, adding other cycles' carbon fragments cut the growth 7 to 600 times, and the precursor's own deposition thousands of times. The co-reactant by itself runs on all this cycle's steps, which depend on the precursor's ligands, so its own deposit, and whether growth counts as self-limited, can differ greatly between cycles on one face.", "rates": "Harmonic transition-state theory, on the adsorbates' own modes less a saddle's lowest, with those under 50 cm⁻¹ raised to that, and ideal gases with their full entropy. There's no tunnelling, and equivalent paths count once. Diffusion and a molecule's landing in its adsorbed state are assumed to have no barrier. An atom joins or leaves a solid, with no barrier, as a bare adatom. On a flat face a lone one usually lies well above the solid, so the last ligand may leave more easily at a real step or island. A metal atom can also do so with one of the face's O, as at a kink, and in a further run with one halogen. Either can give etching, which may or may not be real. Where DFT's layers of a compound film's own elements, or of Al or Zn, gather into islands, atoms also pass straight between those and the solids, which can speed etching as well as growth, though a step's values are a lone adatom's. Other atoms first have to leave theirs.", "simulation": "Our own mean-field rate equations, with 15 sites a nm² and nothing fitted to measurements, ran from the clean face for up to 100 cycles. Residues can go on building up for thousands, so even a growth that isn't marked as still changing may later fall, or stop. By-products never return, one with a metal, Si or B but no C or H leaves no faster than its vapour pressure in that functional allows (where it isn't also a reactant, and the calculated solids and 100 Pa of O2 can make it up; RPBE's is often many powers of ten above the others', and can give false etching), and the face keeps its structure. In a cycle, residues stay on top and block the face, and a solid that their chemical potentials favour is only noted. The precursor was also run by itself, on the steps that all its cycles on this face share, and once more with its metal's carbides, nitrides, oxides and phosphides free to grow and one atomic layer of the film within reach. Any carbon of its own can also become graphite, with no barrier, in a third such run, and in no other. In those three its own O, and its N except on a nitride, are crowded as its other fragments are. No other solid has a surface of its own, so the model can miss the growth of an oxide that ends a real window. The cycles ended sooner only where they repeated exactly, or were very slow to integrate. Any others are marked as still changing if their deposit varied by over 5% plus 0.005 atoms a nm² in the last 30, unless they swing. A swing's mean can depend on the time steps. The metal and each calculated compound of the film's two elements can grow, with no barrier to nucleation or to mixing, though a bare metal atom reaches a compound only through its pure solid, and one atomic layer of the earlier film can react in each cycle, or in the whole of a reactant's run by itself. Many windows rest on that depth. Bare foreign adatoms that are under 1e-20 a site name no solid, unless the face also holds islands of them, or bare carbon chains.", "crowding": "A fragment's binding weakens as in DFT's layers of it, or of one with the same two or more atoms other than H, and steeply beyond the densest, which a small cell can make too sharp for a large ligand. Any other, and NH3, is raised by the layer's spreading pressure times its van der Waals footprint, and if it's volatile by at most its binding. Any attraction in DFT's layers is left out, unless single atoms gather into islands. A gas with a calculated vapour pressure counts as volatile above 1e-4 Pa, a sharp switch that can itself start or stop the growth. Only this cycle's own layers lend their curves, so another cycle on this face may crowd the same fragment differently. A molecule that may lie on top of the layer takes almost no room, so one that evaporates slowly can pile up past a layer. A metal complex's saddle is raised as its reactants are, and any other by the mean of its two sides. There are no hydrogen bonds between unlike species, so NH3 and H2O are hindered too much. In 5678 of our rev-vdW-DF2 calculations of a fragment or a saddle in a layer of another, made after this rule was chosen, the mean rise was 0.52 eV, and 0.80 eV by this rule, whose mean error was 0.50 eV (77% of the rises' mean size). 40% of those layers were of O, CO, Cl or F, and 75% on pure metals. A full layer can jam, since a step's products need their whole size in it, which can give a false lack of growth. Growth can be very sensitive to those sizes: making one residue 7% smaller cut one cycle's a hundredfold, and giving fragments that differ only in H their own sizes, in place of one, moved some onsets by over 200 K, in several functionals alike. The model also assumes that H crowds only H, that bare metal atoms crowd only each other, that a co-reactant's own O, N, halogen, Si, B, Al or Zn species crowd only each other (but for O beside a halide or oxide precursor), and that all the rest crowd each other. In DFT's layers those groups do crowd each other. The assumption stands in for a real layer's defects and for reactions on top of it, so the groups' amounts can add up to more than a real face holds. One further run has a single group. Where a layer was calculated in two cells, and its lone fragment binds more strongly in the wider one than in the narrower, that gain is left out, as is any smaller repulsion. Once off its Al, the alane's amine is crowded with the precursor's residues, on its own layer's curve, but is raised by at most its binding."}, "checks_against_measurements": ["This model missed our pass mark against published processes (70% of each outcome right, and temperatures within 50 K, better than guessing their median and 75% in order). So did an earlier version, whose cases guided its changes. It ran at its own doses, on flat faces, and is fitted to no case, but wasn't built blind to any. Growth counted, self-limited or not, at any temperature that the paper tried, unless one foreign solid stayed favoured. The figures are rev-vdW-DF2's. Its new cases are too few for a pass. Of 6 processes that grew the metal, it grew it in 3, but all of those are just old cases with one more dose. In 6 that grew an oxide or a nitride, it grew no metal, but nothing else either. For 7 precursors, its temperatures of decomposition were a mean 219 K from the published ones (42% of the absolute temperature; +162 K with its sign), or 120 K (23%; +40 K) if their carbon can become graphite, against 85 K for guessing their median. Many of the published ones are only upper bounds, and one is disputed. On the old cases, which are no test of the changes, it grew the metal in 19 of the 24 that did (RPBE in 4, and rev-vdW-DF2 in 2 if every adsorbate crowds every other), and wrongly in 3 of the 11 that didn't. It was off by 78 K (16%; +58 K) in 18 lowest reported temperatures of growth, against 47 K for guessing, and by 267 K (50%; +255 K) in 8 of decomposition, or 126 K (24%; +37 K) with graphite, against 86 K. Temperatures outside 50 to 650 °C count as those ends, and without graphite 9 of the 15 precursors didn't decompose below 650 °C. Most of the processes that grew the metal burn the ligands of Ru, Rh or Ir, and none confirms the model's growth from a chloride, or of a silicide or an aluminide.", "The model also missed our pass mark on published processes for Co, Cu, Ni, Pt, W and four nitrides, with no silicide or aluminide among them. They were listed beforehand, but the model was then changed after runs on closely related cycles, and a few weren't calculated. In rev-vdW-DF2 it grew the metal in 13 of 15 that did (7 if every adsorbate crowds every other, and 4 in RPBE), though two of those were only a Cu precursor's own decomposition. The count stayed at 13 until more of nitrogen's steps were added, which made it 14, but that came after these results had been seen, so the gain is no test. It grew the metal in just 2 of 12 more that had been set aside as poorer tests. It grew a conducting nitride in 2 of 10 that did, and only from 450 °C. Of 28 that gave an oxide, another nitride or nothing, it wrongly grew the conductor in 11 (4 with that crowding), and nothing in 14. With O₂ or O₃ as the only co-reactant, all 12 processes of Co, Cu, Ni and W really gave oxides, but it gave the metal in 7. It was off by a mean 122 K (23% of the absolute temperature; +89 K with its sign) in 11 lowest reported temperatures of growth, most of all on the nitrides, against 79 K for guessing their median. In 11 temperatures of decomposition, many only bounds and none on Cu or Ni, it was off by 264 K (51%; +264 K), or 135 K (26%; +84 K) with graphite, against 66 K. Those figures count as 650 °C the 2 that didn't grow below that, and the 7 that didn't decompose (1 with graphite).", "Against the tabulated enthalpies of 26 whole reactions of 12 precursors (halides, carbonyls and RuO₄), for each molecule of precursor, the mean absolute error was 1.57 eV (47% of the mean size) in rev-vdW-DF2, 1.59 (47%) in r²SCAN+rVV10, 1.94 (57%) in optB88-vdW and 1.76 (52%) in RPBE. Every one was too far uphill in every method, so the methods' spread doesn't show this error. VASP repeated three of them in all but RPBE, and was a further 0.05 to 0.36 eV uphill (2% to 13% of the error). In rev-vdW-DF2, 93 differences between them of over 0.3 eV (5.1 on average) were 15% off, and 95% had the right sign. So rev-vdW-DF2 missed our pass mark (0.5 eV and 15%). For 3 that burn two precursors' ligands, the mean absolute error was 5.53 eV (8.9% of the mean size) in rev-vdW-DF2, 4.46 (7.1%) in r²SCAN+rVV10, 5.67 (9.1%) in optB88-vdW and 4.88 (7.8%) in RPBE. So rev-vdW-DF2 missed our pass mark (the same).", "Against 15 barriers of small molecules on Ru, Rh, Ir and NiAl, derived from measurements (three are those of functionals that match molecular beams, one of them RPBE), the mean absolute error was 0.41 eV (46% of the mean size) in rev-vdW-DF2, 0.50 (55%) in r²SCAN+rVV10, 0.35 (39%) in optB88-vdW and 0.16 (18%) in RPBE. On average rev-vdW-DF2 put the 7 from the gas 0.56 eV (77%) too low, the 5 splittings on the surface 0.29 eV (31%) too low and the 3 recombinations 0.28 eV (22%) too high. In rev-vdW-DF2, 29 differences between them of over 0.2 eV (0.87 on average) were 58% off, and 86% had the right sign. So rev-vdW-DF2 missed our pass mark (0.2 eV and 25%, with differences under 50% off and 85% right in sign). RPBE met it. Trends between faces are barely tested. No measured case had a halogen, a precursor or a large ligand, or was on Mo or a silicide.", "Against 9 binding energies of H, O and small molecules on Ru, Rh and Ir, derived from measurements, the mean absolute error was 0.33 eV (29% of the mean size) in rev-vdW-DF2, 0.49 (43%) in r²SCAN+rVV10, 0.33 (29%) in optB88-vdW and 0.29 (25%) in RPBE. In rev-vdW-DF2, all of them were too strong. RPBE's error is mostly that of NH₃ and two alkanes, which it binds too weakly or not at all. In rev-vdW-DF2, 7 differences between them of over 0.2 eV (0.61 on average) were 25% off, and 100% had the right sign. So rev-vdW-DF2 missed our pass mark (0.2 eV and 25%, with differences under 50% off and 85% right in sign). Trends between faces are barely tested. No measured case had a halogen, a precursor or a large ligand, or was on Mo or a compound."], "this_network": {"fragments": 94, "steps": {"with a saddle": 136, "with no saddle on their lowest proposed path": 1, "with an estimated top": 9, "dropped, since a fragment of theirs falls apart by itself": 1}, "layers": 18}, "how_steps_are_given": "Each functional's list is the reaction energy and the barrier (electronic, in eV), and log10 of the rate constant per second at 200, 300 and 400 °C. All are for the bare face, and count from reactants that lie apart, so crowding changes them. A rate is the constant times each reactant's coverage, and a landing's is for one site at its dose's pressure. The bonds and the prefactor are rev-vdW-DF2's, and the prefactor goes with the electronic barrier at 300 °C. The lists of fastest steps rank only scissions, chosen transfers and desorption, and not additions or most other reverse steps, which may be faster.", "cycle": {"simulation": "rev-vdW-DF2's at 400 °C", "outcome": "the cycles deposit an excess of the co-reactant's metal; the co-reactant by itself, from the clean face, goes on depositing its own metal", "route": "A closed route for one unit of film, which doesn't run at any useful rate. It's pieced together from the commonest steps in any of that simulation's cycles, with a preference for taking up a co-reactant and for ordinary by-products.", "net": {"reaction": "ZrCp2Cl2(g) + 17/3 AlH3(N(CH3)3)(g) → ZrAl3(s) + 2 AlCp(g) + 2/3 AlCl3(g) + 17/3 N(CH3)3(g) + 17/2 H2(g)", "electronic energy, and free energy at 200, 300 and 400 °C with each gas at 1 bar, in eV": {"rev-vdW-DF2": [3.03, -3.48, -4.73, -5.99], "r²SCAN+rVV10": [3.83, -2.68, -3.93, -5.18], "optB88-vdW": [3.98, -2.53, -3.78, -5.03], "RPBE": [1.16, -5.35, -6.6, -7.86]}, "agreement": "The functionals agree on the sign at 300 °C, where they differ by up to 2.82 eV, or 59% of its mean size."}, "doses": [{"dose": "ZrCp2Cl2", "sum": "ZrCp2Cl2(g) + 17/3 Al* → ZrAl3(s) + 2 AlCp(g) + 2/3 AlCl3(g)", "steps": [{"step": "ZrCp2Cl2(g) → ZrCp2Cl2*", "rev-vdW-DF2": [-0.99, 0.0, 3.7, 3.6, 3.6], "r²SCAN+rVV10": [-1.04, 0.0, 3.7, 3.6, 3.6], "optB88-vdW": [-1.1, 0.0, 3.7, 3.6, 3.6], "RPBE": [-0.01, 0.0, -1.2, -1.0, -0.8]}, {"step": "ZrCp2Cl2* → ZrCp2Cl* + Cl*", "rev-vdW-DF2": [-0.54, 7.6, 8.3, 8.9], "r²SCAN+rVV10": [-0.48, 0.43, 7.2, 8.0, 8.6], "optB88-vdW": [-0.5, 0.43, 7.3, 8.1, 8.6], "RPBE": [-0.3, 0.84, 2.8, 4.4, 5.5], "bonds_at_the_saddle": "Zr–Cl 3.39 Å", "log10_prefactor": 11.8}, {"step": "ZrCp2Cl* → ZrCpCl* + (Cp)*", "rev-vdW-DF2": [-0.26, 5.6, 6.9, 7.9], "r²SCAN+rVV10": [-0.31, 5.6, 6.9, 7.9], "optB88-vdW": [-0.16, 0.85, 4.6, 6.1, 7.2], "RPBE": [-0.22, 0.99, 3.1, 4.9, 6.1], "bonds_at_the_saddle": "Zr–C 3.18 Å", "log10_prefactor": 13.6}, {"step": "ZrCpCl* → ZrCl* + (Cp)*", "note": "Its top is the highest of several saddles.", "rev-vdW-DF2": [1.12, 1.74, -4.5, -1.3, 0.9], "r²SCAN+rVV10": [1.22, 1.88, -6.0, -2.5, -0.1], "optB88-vdW": [1.08, 1.68, -3.8, -0.8, 1.4], "RPBE": [0.94, 1.55, -2.5, 0.3, 2.3], "bonds_at_the_saddle": "Zr–C 4.04 Å", "log10_prefactor": 14.0}, {"step": "Al* + (Cp)* → Al(Cp)*", "times": "2", "rev-vdW-DF2": [0.04, 0.65, 5.8, 7.0, 7.8], "r²SCAN+rVV10": [-0.01, 0.72, 5.1, 6.4, 7.3], "optB88-vdW": [0.07, 0.67, 5.6, 6.8, 7.7], "RPBE": [-0.08, 0.67, 5.6, 6.8, 7.7], "bonds_at_the_saddle": "Al–C 2.47 Å", "log10_prefactor": 12.7}, {"step": "Al(Cp)* → AlCp(g)", "times": "2", "rev-vdW-DF2": [1.79, 1.79, -2.1, 1.0, 3.2], "r²SCAN+rVV10": [2.12, 2.12, -5.6, -1.9, 0.7], "optB88-vdW": [1.7, 1.7, -1.2, 1.8, 3.8], "RPBE": [1.19, 1.19, 4.3, 6.3, 7.7], "log10_prefactor": 16.7}, {"step": "ZrCl* → Zr* + Cl*", "rev-vdW-DF2": [0.76, 1.24, -0.8, 1.5, 3.1], "r²SCAN+rVV10": [0.78, 1.34, -1.9, 0.6, 2.3], "optB88-vdW": [0.79, 1.25, -0.9, 1.4, 3.0], "RPBE": [0.86, 1.34, -1.9, 0.6, 2.4], "bonds_at_the_saddle": "Zr–Cl 3.53 Å", "log10_prefactor": 12.4}, {"step": "Al* + Cl* → AlCl*", "times": "2/3", "rev-vdW-DF2": [0.34, 0.62, 6.2, 7.3, 8.1], "r²SCAN+rVV10": [0.29, 0.7, 5.2, 6.5, 7.5], "optB88-vdW": [0.33, 0.59, 6.4, 7.5, 8.3], "RPBE": [0.24, 0.61, 6.2, 7.4, 8.2], "bonds_at_the_saddle": "Al–Cl 2.81 Å", "log10_prefactor": 12.7}, {"step": "AlCl* + Cl* → AlCl2*", "times": "2/3", "rev-vdW-DF2": [-0.1, 0.17, 10.8, 11.2, 11.4], "r²SCAN+rVV10": [-0.02, 0.27, 9.8, 10.3, 10.6], "optB88-vdW": [-0.12, 0.15, 11.0, 11.3, 11.5], "RPBE": [-0.02, 0.21, 10.3, 10.8, 11.0], "bonds_at_the_saddle": "Al–Cl 3.08 Å", "log10_prefactor": 12.6}, {"step": "AlCl2* + Cl* → AlCl3*", "times": "2/3", "rev-vdW-DF2": [0.02, 0.16, 10.7, 11.0, 11.2], "r²SCAN+rVV10": [-0.03, 0.16, 10.6, 10.9, 11.1], "optB88-vdW": [-0.02, 0.15, 10.8, 11.1, 11.3], "RPBE": [0.08, 0.23, 9.9, 10.3, 10.6], "bonds_at_the_saddle": "Al–Cl 2.97 Å", "log10_prefactor": 12.4}, {"step": "AlCl3* → AlCl3(g)", "times": "2/3", "rev-vdW-DF2": [2.21, 2.21, -6.4, -2.5, 0.3], "r²SCAN+rVV10": [2.31, 2.31, -7.4, -3.3, -0.4], "optB88-vdW": [2.2, 2.2, -6.2, -2.3, 0.4], "RPBE": [1.38, 1.38, 2.5, 4.9, 6.5], "log10_prefactor": 17.0}, {"step": "Zr* → Zr(s)", "reaction_energy_eV": {"rev-vdW-DF2": -0.55, "r²SCAN+rVV10": -0.43, "optB88-vdW": -0.56, "RPBE": -0.34}}, {"step": "1/3 Zr(s) + Al* → 1/3 ZrAl3(s)", "times": "3", "reaction_energy_eV": {"rev-vdW-DF2": -0.68, "r²SCAN+rVV10": -0.76, "optB88-vdW": -0.66, "RPBE": -0.64}}]}, {"dose": "AlH3(N(CH3)3)", "sum": "17/3 AlH3(N(CH3)3)(g) → 17/3 Al* + 17/3 N(CH3)3(g) + 17/2 H2(g)", "steps": [{"step": "AlH3(N(CH3)3)(g) → AlH3(N(CH3)3)*", "times": "17/3", "rev-vdW-DF2": [-1.72, 0.0, 4.9, 4.9, 4.9], "r²SCAN+rVV10": [-1.93, 0.0, 4.9, 4.9, 4.9], "optB88-vdW": [-1.66, 0.0, 4.9, 4.9, 4.9], "RPBE": [-0.9, 0.0, 4.9, 4.9, 4.9]}, {"step": "AlH3(N(CH3)3)* → AlH2(N(CH3)3)* + H*", "times": "17/3", "note": "Its top isn't a converged saddle, but is held where a learned potential's was.", "rev-vdW-DF2": [-0.1, 0.07, 12.0, 12.1, 12.2], "r²SCAN+rVV10": [-0.12, 0.08, 11.9, 12.0, 12.1], "optB88-vdW": [-0.06, 0.08, 11.9, 12.0, 12.1], "RPBE": [-0.13, 0.06, 12.1, 12.2, 12.3], "log10_prefactor": 12.7}, {"step": "AlH2(N(CH3)3)* → AlH(N(CH3)3)* + H*", "times": "17/3", "rev-vdW-DF2": [0.16, 0.36, 10.0, 10.7, 11.1], "r²SCAN+rVV10": [0.2, 0.43, 9.2, 10.0, 10.5], "optB88-vdW": [0.18, 0.37, 9.9, 10.5, 11.0], "RPBE": [0.14, 0.36, 10.0, 10.7, 11.1], "bonds_at_the_saddle": "Al–H 3.24 Å", "log10_prefactor": 13.8}, {"step": "AlH(N(CH3)3)* → Al(N(CH3)3)* + H*", "times": "17/3", "rev-vdW-DF2": [0.05, 0.37, 9.1, 9.8, 10.3], "r²SCAN+rVV10": [-0.02, 0.41, 8.6, 9.4, 9.9], "optB88-vdW": [0.08, 0.36, 9.2, 9.9, 10.4], "RPBE": [-0.07, 0.34, 9.4, 10.1, 10.5], "bonds_at_the_saddle": "Al–H 2.85 Å", "log10_prefactor": 13.0}, {"step": "Al(N(CH3)3)* → Al* + N(CH3)3*", "times": "17/3", "rev-vdW-DF2": [-0.34, 0.4, 9.4, 10.1, 10.6], "r²SCAN+rVV10": [-0.28, 0.57, 7.6, 8.6, 9.3], "optB88-vdW": [-0.35, 0.36, 9.8, 10.4, 10.8], "RPBE": [-0.18, 0.33, 10.2, 10.7, 11.1], "bonds_at_the_saddle": "Al–N 3.15 Å", "log10_prefactor": 13.6}, {"step": "N(CH3)3* → N(CH3)3(g)", "times": "17/3", "rev-vdW-DF2": [1.15, 1.15, 5.4, 7.3, 8.6], "r²SCAN+rVV10": [1.26, 1.26, 4.3, 6.4, 7.8], "optB88-vdW": [1.2, 1.2, 4.9, 6.9, 8.2], "RPBE": [13.0, 13.1, 13.1], "log10_prefactor": 17.4}, {"step": "2 H* → H2*", "times": "17/2", "note": "Its top is the highest of several saddles.", "rev-vdW-DF2": [0.5, 1.0, 2.9, 4.7, 6.0], "r²SCAN+rVV10": [0.6, 1.1, 1.8, 3.8, 5.2], "optB88-vdW": [0.48, 1.07, 2.1, 4.1, 5.5], "RPBE": [0.38, 1.03, 2.6, 4.5, 5.8], "bonds_at_the_saddle": "H–H 1.08 Å", "log10_prefactor": 13.5}, {"step": "H2* → H2(g)", "times": "17/2", "rev-vdW-DF2": [0.06, 0.06, 11.4, 11.4, 11.3], "r²SCAN+rVV10": [0.05, 0.05, 11.5, 11.4, 11.4], "optB88-vdW": [0.07, 0.07, 11.3, 11.3, 11.2], "RPBE": [-0.01, 0.0, 12.1, 11.9, 11.8], "log10_prefactor": 11.9}]}]}, "competing_reactions": {"fastest_steps_of_each_reactant_and_ligand": {"ZrCp2Cl2*": [{"step": "ZrCp2Cl2* + AlH2* → ZrCp2Cl* + AlH2Cl*", "note": "Its top isn't a converged saddle, but is held where a learned potential's was.", "rev-vdW-DF2": [-0.68, 0.2, 10.1, 10.5, 10.7], "r²SCAN+rVV10": [-0.69, 0.27, 9.3, 9.8, 10.2], "optB88-vdW": [-0.67, 0.18, 10.3, 10.7, 10.9], "RPBE": [-0.49, 0.26, 9.4, 9.9, 10.3], "log10_prefactor": 12.2}, {"step": "ZrCp2Cl2* → ZrCp2Cl2(g)", "rev-vdW-DF2": [0.99, 0.99, 7.5, 9.1, 10.3], "r²SCAN+rVV10": [1.04, 1.04, 6.9, 8.7, 9.9], "optB88-vdW": [1.1, 1.1, 6.3, 8.2, 9.5], "RPBE": [0.01, 0.01, 13.0, 13.1, 13.1], "log10_prefactor": 17.8}, {"step": "ZrCp2Cl2* → ZrCp2Cl* + Cl*", "values": "as above"}], "AlH3(N(CH3)3)*": [{"step": "AlH3(N(CH3)3)* → AlH2(N(CH3)3)* + H*", "values": "as above"}, {"step": "AlH3(N(CH3)3)* → AlH3* + N(CH3)3*", "rev-vdW-DF2": [-0.21, 0.71, 6.0, 7.2, 8.1], "r²SCAN+rVV10": [-0.21, 0.83, 4.6, 6.1, 7.1], "optB88-vdW": [-0.23, 0.71, 6.0, 7.2, 8.1], "RPBE": [-0.22, 0.58, 7.3, 8.3, 9.0], "bonds_at_the_saddle": "Al–N 3.17 Å", "log10_prefactor": 13.4}, {"step": "AlH3(N(CH3)3)* → AlH3(N(CH3)3)(g)", "rev-vdW-DF2": [1.72, 1.72, -0.4, 2.8, 4.9], "r²SCAN+rVV10": [1.93, 1.93, -2.5, 1.0, 3.4], "optB88-vdW": [1.66, 1.66, 0.4, 3.4, 5.4], "RPBE": [0.9, 0.9, 8.4, 10.0, 11.0], "log10_prefactor": 17.9}], "(Cp)*": [{"step": "(Cp)* → cyclo[CCHCHCHCH]* + H*", "rev-vdW-DF2": [0.28, 1.22, 1.5, 3.5, 4.9], "r²SCAN+rVV10": [0.3, 1.29, 0.8, 2.9, 4.4], "optB88-vdW": [0.25, 1.32, 0.5, 2.7, 4.2], "RPBE": [0.3, 1.41, -0.5, 1.8, 3.4], "bonds_at_the_saddle": "C–H 1.67 Å", "log10_prefactor": 14.2}], "N(CH3)3*": [{"step": "N(CH3)3* → N(CH3)3(g)", "values": "as above"}, {"step": "N(CH3)3* → CH3N(CH2)CH3* + H*", "rev-vdW-DF2": [-0.19, 1.46, -1.1, 1.3, 3.0], "r²SCAN+rVV10": [-0.2, 1.53, -1.9, 0.6, 2.4], "optB88-vdW": [-0.21, 1.51, -1.6, 0.9, 2.7], "RPBE": [-0.05, 1.56, -2.2, 0.4, 2.3], "bonds_at_the_saddle": "C–H 1.52 Å", "log10_prefactor": 14.1}]}, "the_precursor_alone": {"about": "One dose and purge of the precursor on the clean face at 400 °C, in rev-vdW-DF2's simulation.", "gases_given_off_less_taken_up_per_nm2": {"H2(g)": 2.9, "ZrCp2Cl2(g)": -1.2, "ZrCl4(g)": 0.48, "AlCl(g)": 0.31, "AlCl3(g)": 0.083, "AlCp(g)": 0.035, "C2H2(g)": 0.018}, "left_on_each_nm2": {"C*": 0.94, "cyclo[CCCHCHCH]*": 0.69, "CCHCHCC*": 0.6, "C2*": 0.56, "Zr(cyclo[CCHCHCHCH])*": 0.43, "Zr(Cp)*": 0.29}, "one_of_its_routes": "ZrCp2Cl2(g) → 1/2 Zr(Cp)* + 1/2 ZrCl4(g) + 3/2 cyclo[CCCHCHCH]* + 3/2 H2(g)", "steps": [{"step": "ZrCp2Cl2(g) → ZrCp2Cl2*", "values": "as above"}, {"step": "ZrCp2Cl2* → ZrCp2Cl* + Cl*", "values": "as above"}, {"step": "ZrCp2Cl* → ZrCpCl* + (Cp)*", "values": "as above"}, {"step": "ZrCpCl* → Zr(Cp)* + Cl*", "times": "1/2", "rev-vdW-DF2": [-0.09, 0.53, 7.4, 8.4, 9.1], "r²SCAN+rVV10": [-0.06, 0.61, 6.6, 7.7, 8.5], "optB88-vdW": [-0.09, 0.52, 7.5, 8.5, 9.2], "RPBE": [-0.23, 0.46, 8.2, 9.0, 9.6], "bonds_at_the_saddle": "Zr–Cl 3.46 Å", "log10_prefactor": 13.0}, {"step": "ZrCpCl* → ZrCl* + (Cp)*", "times": "1/2", "values": "as above"}, {"step": "(Cp)* → cyclo[CCHCHCHCH]* + H*", "times": "3/2", "values": "as above"}, {"step": "cyclo[CCHCHCHCH]* → cyclo[CCCHCHCH]* + H*", "times": "3/2", "rev-vdW-DF2": [-0.02, 0.97, 3.9, 5.4, 6.5], "r²SCAN+rVV10": [-0.03, 0.94, 4.2, 5.6, 6.7], "optB88-vdW": [0.04, 1.06, 2.9, 4.6, 5.8], "RPBE": [0.32, 1.26, 0.8, 2.8, 4.3], "bonds_at_the_saddle": "C–H 1.59 Å", "log10_prefactor": 14.0}, {"step": "ZrCl* + Cl* → ZrCl2*", "times": "1/2", "rev-vdW-DF2": [-0.1, 0.6, 6.4, 7.6, 8.3], "r²SCAN+rVV10": [-0.11, 0.66, 5.8, 7.0, 7.9], "optB88-vdW": [-0.1, 0.59, 6.5, 7.6, 8.4], "RPBE": [0.0, 0.65, 6.0, 7.2, 8.0], "bonds_at_the_saddle": "Zr–Cl 3.36 Å", "log10_prefactor": 12.8}, {"step": "ZrCl2* + Cl* → ZrCl3*", "times": "1/2", "rev-vdW-DF2": [0.16, 0.55, 6.2, 7.3, 8.0], "r²SCAN+rVV10": [0.21, 0.63, 5.4, 6.6, 7.4], "optB88-vdW": [0.16, 0.54, 6.3, 7.4, 8.1], "RPBE": [0.35, 0.72, 4.5, 5.9, 6.8], "bonds_at_the_saddle": "Zr–Cl 3.37 Å", "log10_prefactor": 12.2}, {"step": "ZrCl3* + Cl* → ZrCl4*", "times": "1/2", "rev-vdW-DF2": [-0.47, 0.5, 7.4, 8.4, 9.0], "r²SCAN+rVV10": [-0.55, 0.57, 6.6, 7.7, 8.5], "optB88-vdW": [-0.49, 0.46, 7.9, 8.7, 9.3], "RPBE": [-0.35, 0.46, 7.9, 8.7, 9.3], "bonds_at_the_saddle": "Zr–Cl 5.70 Å", "log10_prefactor": 12.8}, {"step": "ZrCl4* → ZrCl4(g)", "times": "1/2", "rev-vdW-DF2": [2.44, 2.44, -7.7, -3.3, -0.3], "r²SCAN+rVV10": [2.6, 2.6, -9.4, -4.8, -1.6], "optB88-vdW": [2.44, 2.44, -7.7, -3.3, -0.3], "RPBE": [1.11, 1.11, 6.5, 8.4, 9.7], "log10_prefactor": 18.1}, {"step": "2 H* → H2*", "times": "3/2", "values": "as above"}, {"step": "H2* → H2(g)", "times": "3/2", "values": "as above"}]}, "by_thermodynamics": {"about": "Each reactant's most favourable overall reaction by itself or with the film, whatever its rate, among the calculated solids and this network's gases, by rev-vdW-DF2's free energy at 300 °C.", "ZrCp2Cl2": {"reaction": "38/13 ZrAl3(s) + ZrCp2Cl2(g) → 2.026 Al4C3(s) + 2/3 AlCl3(s) + 51/13 ZrC(s) + 5 H2(g)", "electronic energy, and free energy at 200, 300 and 400 °C with each gas at 1 bar, in eV": {"rev-vdW-DF2": [-3.71, -6.66, -7.0, -7.36], "r²SCAN+rVV10": [-4.16, -7.1, -7.44, -7.8], "optB88-vdW": [-5.11, -8.06, -8.4, -8.76], "RPBE": [0.45, -2.49, -2.83, -3.19]}, "agreement": "The functionals agree on the sign at 300 °C, where they differ by up to 5.57 eV, or 87% of its mean size."}, "AlH3(N(CH3)3)": {"reaction": "12/13 ZrAl3(s) + AlH3(N(CH3)3)(g) → 9/13 Al4C3(s) + AlN(s) + 12/13 ZrC(s) + 6 H2(g)", "electronic energy, and free energy at 200, 300 and 400 °C with each gas at 1 bar, in eV": {"rev-vdW-DF2": [-2.7, -6.27, -6.79, -7.33], "r²SCAN+rVV10": [-2.85, -6.42, -6.94, -7.49], "optB88-vdW": [-3.21, -6.78, -7.3, -7.84], "RPBE": [-1.3, -4.87, -5.4, -5.94]}, "agreement": "The functionals agree on the sign at 300 °C, where they differ by up to 1.90 eV, or 29% of its mean size."}}, "decomposition_in_the_gas": {"method": "Single points in Gaussian bases in our DFT code, on PBE0-D3(BJ) structures, for the single steps that a search with the learned potential OrbMol-v2 found likeliest. Saddles have transition-state theory's rates, and bonds that break without one a ceiling, from rejoining at every collision. The rates are for 10 Pa of the vapour in 100 Pa of N2, and are forward ones alone, so less is lost where the products rejoin. Surfaces, chains and routes of several steps aren't counted, and can be far faster. Against 5 measured rates of silanes' and aluminium alkyls' eliminations at high pressure, the rates were off by a mean factor of 18.1 in ωB97M-V, 19.8 in PBE0-D3(BJ) and 86.0 in r²SCAN-D4. As free-energy barriers, in ωB97M-V, 8 differences between them of over 0.2 eV (0.68 on average) were 29% off, and 100% had the right sign. So ωB97M-V missed our pass mark (tenfold, with differences under 50% off and 85% right in sign). No transition metal's rate was checked, nor the slowing at low pressure. These rates aren't in the simulation.", "ZrCp2Cl2": {"fastest_at_400_°C": "ZrCp2Cl2 → ZrCpCl2 + Cp", "log10 of a ceiling on the calculated channels' forward rate per second at 200, 300 and 400 °C": {"ωB97M-V": [-19.7, -12.6, -7.7], "PBE0-D3(BJ)": [-18.7, -11.8, -7.0], "r²SCAN-D4": [-17.4, -10.7, -6.1], "ωB97M(2)": [-21.2, -13.9, -8.8]}}, "AlH3(N(CH3)3)": {"fastest_at_400_°C": "AlH3(N(CH3)3) → AlH3 + N(CH3)3", "log10 of a ceiling on the calculated channels' forward rate per second at 200, 300 and 400 °C": {"ωB97M-V": [2.3, 4.2, 5.3], "PBE0-D3(BJ)": [2.3, 4.2, 5.3], "r²SCAN-D4": [2.0, 4.1, 5.2], "ωB97M(2)": [2.2, 4.2, 5.3], "CCSD(T)": [2.1, 4.1, 5.3]}}}}, "simulated_growth": {"about": "Simulated every 25 °C. Growth is the metal's atoms a nm² in the last cycle, and counts from 0.15. It's unlimited, as in chemical vapour deposition, if it's over 30 or if a dose of the precursor by itself still deposits over a quarter as much after 200 to 1,900 s of it, on the shared steps, which lack any traps or routes that this cycle's add. That deposit may then still be changing, by tenfold or more. What one reactant deposits otherwise is named at about that share, and etching is a net loss of the metal. Such rates assume an endless supply of gas. Self-limited growth needn't be saturated, since the cycle may clear the residues that stop a reactant by itself. A window is where growth is self-limited, the metal's share of the deposit is within 9 at.% of the film's, the precursor doesn't go on depositing with its residues, and no foreign solid is named. One is named only if it's favoured at the end of every dose (in unlimited growth, of the precursor's), among the elements and the incomplete set of compounds, nearly all binary, that were calculated. The face also has to hold over one atom a nm² of each of its foreign elements, even if only in whole ligands, so a solid may be favoured within a window too. Of several, the one that gains most for each of its atoms is named, though another may be more stable. All four functionals put every checked deposition from a halide, a carbonyl or RuO4 too far uphill, by about half of its enthalpy's mean size, so a lack of growth, or etching, may be false even where they agree.", "doubt": "The precursor's carbon has no sink in the model's main runs, so any that stays shuts the face, and limits the growth by assumption. A lack of deposition by the precursor alone, or a window's upper end, is therefore no sign that it's stable. In the other limit, if its carbon can also become graphite with no barrier, which may be too easy, the precursor alone first goes on depositing at 375 °C in rev-vdW-DF2. Only bare C atoms and chains become graphite, so any other fragments can jam the face, and delay that by over 100 K.", "rev-vdW-DF2": {"outcomes": {"50 to 100 °C": "the cycles deposit an excess of the co-reactant's metal; the co-reactant by itself, from the clean face, goes on depositing its own metal", "125 to 175 °C": "the cycles deposit an excess of the co-reactant's metal, with solid Al4C3 favoured; the co-reactant by itself, from the clean face, goes on depositing its own metal", "200 to 450 °C": "the cycles deposit an excess of the co-reactant's metal; the co-reactant by itself, from the clean face, goes on depositing its own metal", "475 °C": "the cycles deposit an excess of the co-reactant's metal, off the film's composition; the co-reactant by itself, from the clean face, goes on depositing its own metal", "500 to 550 °C": "the cycles deposit an excess of the co-reactant's metal, off the film's composition, with solid Al4C3 favoured; the co-reactant by itself, from the clean face, goes on depositing its own metal", "575 to 650 °C": "the cycles deposit an excess of the co-reactant's metal, off the film's composition; the co-reactant by itself, from the clean face, goes on depositing its own metal"}, "°C": [100, 150, 200, 250, 300, 350, 400], "Zr in a cycle": [0, 0, 0, 0, 0, 0, 0], "Al in a cycle": [9600, 140000, 1200000, 5200000, 11000000, 11000000, 11000000], "Zr from the precursor alone, with no sink for its carbon": [0, 0, 0, 0, 0, 0, 0], "Zr from the precursor alone, if its residues can form solids, and its carbon graphite, with no barrier": [0, 0, 0, 0, 0, 0.055, 0.4], "atoms from AlH3(N(CH3)3) alone, in one dose after a long exposure of the clean face": [12000, 170000, 1200000, 5200000, 11000000, 11000000, 11000000], "C left in broken ligands by its first dose": [1.2, 5.5, 6.1, 6.3, 7.2, 9.8, 11]}, "r²SCAN+rVV10": {"outcomes": {"50 to 125 °C": "the cycles deposit an excess of the co-reactant's metal; the co-reactant by itself, from the clean face, goes on depositing its own metal", "150 to 200 °C": "the cycles deposit an excess of the co-reactant's metal, with solid Al4C3 favoured; the co-reactant by itself, from the clean face, goes on depositing its own metal", "225 to 400 °C": "the cycles deposit an excess of the co-reactant's metal; the co-reactant by itself, from the clean face, goes on depositing its own metal", "425 °C": "the cycles deposit an excess of the co-reactant's metal, off the film's composition; the co-reactant by itself, from the clean face, goes on depositing its own metal", "450 to 600 °C": "the cycles deposit an excess of the co-reactant's metal, off the film's composition, with solid Al4C3 favoured; the co-reactant by itself, from the clean face, goes on depositing its own metal", "625 to 650 °C": "the cycles deposit an excess of the co-reactant's metal, off the film's composition; the co-reactant by itself, from the clean face, goes on depositing its own metal"}, "°C": [100, 150, 200, 250, 300, 350, 400], "Zr in a cycle": [0, 0, 0, 0, 0, 0, 0.061], "Al in a cycle": [380, 10000, 120000, 1000000, 4200000, 10000000, 11000000], "Zr from the precursor alone, with no sink for its carbon": [0, 0, 0, 0, 0, 0, 0.0058], "Zr from the precursor alone, if its residues can form solids, and its carbon graphite, with no barrier": [0, 0, 0, 0, 0, 0, 0.072], "atoms from AlH3(N(CH3)3) alone, in one dose after a long exposure of the clean face": [490, 13000, 150000, 1000000, 4200000, 10000000, 11000000], "still_changing_in_the_last_cycle": "100 °C", "C left in broken ligands by its first dose": [0.13, 3.9, 5.9, 5.7, 5.8, 6.6, 8.4]}, "optB88-vdW": {"outcomes": {"50 to 75 °C": "the cycles deposit an excess of the co-reactant's metal; the co-reactant by itself, from the clean face, goes on depositing its own metal", "100 to 225 °C": "the cycles deposit an excess of the co-reactant's metal, with solid Al4C3 favoured; the co-reactant by itself, from the clean face, goes on depositing its own metal", "250 to 450 °C": "the cycles deposit an excess of the co-reactant's metal; the co-reactant by itself, from the clean face, goes on depositing its own metal", "475 °C": "the cycles deposit an excess of the co-reactant's metal, off the film's composition; the co-reactant by itself, from the clean face, goes on depositing its own metal", "500 to 525 °C": "the cycles deposit an excess of the co-reactant's metal, off the film's composition, with solid Al4C3 favoured; the co-reactant by itself, from the clean face, goes on depositing its own metal", "550 to 650 °C": "the cycles deposit an excess of the co-reactant's metal, off the film's composition; the co-reactant by itself, from the clean face, goes on depositing its own metal"}, "°C": [100, 150, 200, 250, 300, 350, 400], "Zr in a cycle": [0, 0, 0, 0, 0, 0, 0.0053], "Al in a cycle": [470, 9700, 100000, 640000, 2700000, 6900000, 11000000], "Zr from the precursor alone, with no sink for its carbon": [0, 0, 0, 0, 0, 0.0059, 0], "Zr from the precursor alone, if its residues can form solids, and its carbon graphite, with no barrier": [0, 0, 0, 0, 0, 0.03, 0.0065], "atoms from AlH3(N(CH3)3) alone, in one dose after a long exposure of the clean face": [570, 10000, 100000, 640000, 3000000, 7700000, 11000000], "C left in broken ligands by its first dose": [0.13, 2.6, 5.8, 6.4, 7.2, 9.2, 9.5]}, "RPBE": {"outcomes": {"50 to 650 °C": "the cycles deposit an excess of the co-reactant's metal; the co-reactant by itself, from the clean face, goes on depositing its own metal"}, "°C": [100, 150, 200, 250, 300, 350, 400], "Zr in a cycle": [0, 0, 0, 0, 0, 0, 0], "Al in a cycle": [300, 5400, 50000, 300000, 1200000, 3200000, 5900000], "Zr from the precursor alone, with no sink for its carbon": [0, 0, 0, 0, 0, 0, 0], "Zr from the precursor alone, if its residues can form solids, and its carbon graphite, with no barrier": [0, 0, 0, 0, 0, 0, 0], "atoms from AlH3(N(CH3)3) alone, in one dose after a long exposure of the clean face": [300, 5400, 50000, 300000, 1200000, 3200000, 5900000], "C left in broken ligands by its first dose": [0, 0, 0, 0, 0, 0, 0]}, "rev-vdW-DF2, if every adsorbate crowds every other": {"50 to 125 °C": "the cycles deposit an excess of the co-reactant's metal; the co-reactant by itself, from the clean face, goes on depositing its own metal", "150 to 200 °C": "the cycles deposit an excess of the co-reactant's metal, with solid Al4C3 favoured; the co-reactant by itself, from the clean face, goes on depositing its own metal", "225 to 475 °C": "the cycles deposit an excess of the co-reactant's metal; the co-reactant by itself, from the clean face, goes on depositing its own metal", "500 to 650 °C": "the cycles deposit an excess of the co-reactant's metal, off the film's composition; the co-reactant by itself, from the clean face, goes on depositing its own metal"}, "rev-vdW-DF2, if a metal atom can join or leave the film with one halogen, as at a kink": {"50 to 100 °C": "the cycles deposit an excess of the co-reactant's metal; the co-reactant by itself, from the clean face, goes on depositing its own metal", "125 to 175 °C": "the cycles deposit an excess of the co-reactant's metal, with solid Al4C3 favoured; the co-reactant by itself, from the clean face, goes on depositing its own metal", "200 to 450 °C": "the cycles deposit an excess of the co-reactant's metal; the co-reactant by itself, from the clean face, goes on depositing its own metal", "475 °C": "the cycles deposit an excess of the co-reactant's metal, off the film's composition; the co-reactant by itself, from the clean face, goes on depositing its own metal", "500 to 550 °C": "the cycles deposit an excess of the co-reactant's metal, off the film's composition, with solid Al4C3 favoured; the co-reactant by itself, from the clean face, goes on depositing its own metal", "575 to 650 °C": "the cycles deposit an excess of the co-reactant's metal, off the film's composition; the co-reactant by itself, from the clean face, goes on depositing its own metal"}}, "one_simulated_cycle": {"about": "Cycle 39 of rev-vdW-DF2's simulation at 400 °C, on each nm². Only the largest amounts are given.", "doses": [{"dose": "ZrCp2Cl2", "gases_given_off_less_taken_up": {"H2(g)": 0.15, "AlCl(g)": 0.0082}, "left_after_its_purge": {"Al*": 10, "Zr(cyclo[CCHCHCHCH])*": 2.0, "Zr(Cp)*": 0.72}, "change_in_solids": {"Al(s)": 0.043}}, {"dose": "AlH3(N(CH3)3)", "gases_given_off_less_taken_up": {"H2(g)": 16000000, "AlH3(N(CH3)3)(g)": -11000000, "N(CH3)3(g)": 11000000, "AlH3(g)": 14, "CH4(g)": 0.019}, "left_after_its_purge": {"Al*": 10, "Zr(cyclo[CCHCHCHCH])*": 1.7, "Zr(Cp)*": 1.0}, "change_in_solids": {"Al(s)": 11000000}}]}, "simulated_window_up_to_400_°C": {"rev-vdW-DF2": "none", "r²SCAN+rVV10": "none", "optB88-vdW": "none", "RPBE": "none", "agreement": "No functional has one.", "rev-vdW-DF2, if every adsorbate crowds every other": "none", "rev-vdW-DF2, if a metal atom can join or leave the film with one halogen, as at a kink": "none"}}